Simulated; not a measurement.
{"formula": "Sc4AsTe2Se", "space_group": "P2/m", "property": "Bader charges", "method": {"name": "r²SCAN, with Bader's analysis of the density", "program": "our DFT code", "known_error": "In our tests on over 100 crystals, our DFT code's and VASP's mean charges of an element differed by 0.01 e in the median, and by about 0.3 e at most, in perchlorates, where our DFT code's match a calculation with all the electrons."}, "notes": ["A Bader charge is not an oxidation state: in a salt it's usually smaller, and in an alloy it also counts how the atoms share the space.", "Our own script averages the atoms' charges, and gives any maximum of the density on a bond between two like atoms of a non-metal or metalloid to those atoms.", "Electrons between the atoms, as in an electride, count as an atom's unless the density has a maximum there.", "The values leave out spin–orbit coupling."], "values": {"mean_charges_e": {"Sc": 1.58, "As": -1.99, "Te": -1.35, "Se": -1.61}, "mean_basin_volumes_Å3": {"Sc": 11.9, "As": 31.1, "Te": 37.2, "Se": 30.1}}, "structure": {"cell": {"a": 6.899, "b": 3.982, "c": 7.055, "beta": 108.99}, "sites": [["Sc", "2m", 0.2556, 0, 0.7871], ["Sc", "2n", 0.2305, 0.5, 0.212], ["As", "1a", 0, 0, 0], ["Te", "1f", 0, 0.5, 0.5], ["Te", "1g", 0.5, 0, 0.5], ["Se", "1e", 0.5, 0.5, 0]], "relaxed_in": "r²SCAN", "starting_structure": "a calculated one from the Alexandria database"}, "ground_state": {"method": "r²SCAN", "program": "our DFT code", "energy_above_hull_meV_per_atom": 40, "magnetic_order": "none"}, "run_times": {"this_property": ["Our DFT code, r²SCAN single point with Bader charges (8 atoms, 480 k-points): 14 s on 16 vCPUs (AMD EPYC)."]}}